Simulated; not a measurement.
{"formula": "HgCdTe2", "space_group": "R3m", "property": "second-order optical susceptibility", "method": {"name": "r²SCAN perturbation theory to third order, for the electrons at low frequency with the ions held, on the structure from r²SCAN+rVV10", "program": "The DFT code, with our own scripts for the figures over directions", "known_error": "The error of these figures isn't known, since our tests against measurement counted no such run."}, "notes": ["The response has local fields but no excitons, and keeps r²SCAN's own gap, which is about 0.2 eV on its k-mesh, though a mesh can miss the band edges.", "The remaining notes are on the crystal's structure and ground state.", "With spin–orbit coupling a gap in r²SCAN+rVV10 is usually too narrow, so it needn't be nearer the real one than the gap without."], "caution": "Some of these results are doubtful; see the notes after them.", "values": {"powder_d_pm_per_V": null, "largest_d_with_pump_and_harmonic_polarised_alike_pm_per_V": null}, "structure": {"cell": {"a": 4.615, "c": 22.558}, "sites": [["Hg", "3a", 0, 0, 0], ["Cd", "3a", 0, 0, 0.4997], ["Te", "3a", 0, 0, 0.1255], ["Te", "3a", 0, 0, 0.6249]], "relaxed_in": "r²SCAN+rVV10", "starting_structure": "a calculated one from the Materials Project"}, "ground_state": {"method": "r²SCAN+rVV10", "program": "dft", "energy_above_hull_meV_per_atom": 4, "magnetic_order": "none"}, "notes_on_the_results": {"notes": ["This run failed a check, so its figures are only in these notes, as calculated, and aren't given as values. In r²SCAN+rVV10 the gap is only 0.17 eV, which is too small for us to rely on a response of third order. In r²SCAN+rVV10 the least direct gap is only 0.17 eV, which is too small for us to rely on a response of third order.", "d = χ⁽²⁾/2 in pm/V, with x along a and z along c: d₃₃ = +677, d₂₂ = −547, d₃₁ = −117, and symmetry gives the rest.", "Kurtz and Perry's root mean square over orientations, as for a powder, is 468 pm/V. With the pump and its harmonic polarised alike, d reaches 677 pm/V, along c.", "The electrons' refractive index at low frequency is 3.439 for light polarised across c and 3.307 along it. Miller's ratio, the powder's d over the cube of the mean susceptibility of 10.5, is 0.401 pm/V. The run bounds its own numerical error at 1.46 pm/V in an entry of d.", "Spin–orbit coupling, which this response leaves out, closes the crystal's calculated gap, and if it closes the real one these values don't hold.", "The remaining notes are on the crystal's structure and ground state.", "In r²SCAN+rVV10, a gap as narrow as this crystal's is often half the real one, or less."]}, "run_times": {"this_property": ["r²SCAN DFPT Raman tensors and χ⁽²⁾ with their ground state (4 atoms, 5×5×5 k-mesh, 10×10×10 k-mesh for the density and further k-points of its own for the field's response): 7.3 min on 16 vCPUs (AMD EPYC)."]}}